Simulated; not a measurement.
{"formula": "Pa2FePt3Si4", "space_group": "P-4m2", "property": "Bader charges", "method": {"name": "r²SCAN, with Bader's analysis of the density", "program": "our DFT code", "known_error": "In our tests on over 100 crystals, our DFT code's and VASP's mean charges of an element differed by 0.01 e in the median, and by about 0.3 e at most, in perchlorates, where our DFT code's match a calculation with all the electrons."}, "notes": ["Sites are numbered by element in the order of the structure's list, and are given only where an element's atoms differ by 0.05 e or more.", "A Bader charge is not an oxidation state: in a salt it's usually smaller, and in an alloy it also counts how the atoms share the space.", "Our own script averages the atoms' charges, and gives any maximum of the density on a bond between two like atoms of a non-metal or metalloid to those atoms.", "Electrons between the atoms, as in an electride, count as an atom's unless the density has a maximum there.", "The values leave out spin–orbit coupling.", "The remaining notes are on the crystal's structure and ground state.", "Few compounds of Pa have been made, so a missing competing phase is likelier than usual.", "DFT can miss strong correlation in the 5f bands of protactinium, so the real states at the Fermi level may be quite different.", "r²SCAN can give a metal moments that are too large, or that the real one lacks, and can choose the wrong order."], "structure": {"cell": {"a": 4.164, "c": 9.665}, "sites": [["Pa", "2g", 0, 0.5, 0.2392], ["Fe", "1a", 0, 0, 0], ["Pt", "1b", 0.5, 0.5, 0], ["Pt", "2g", 0, 0.5, 0.6252], ["Si", "1c", 0.5, 0.5, 0.5], ["Si", "1d", 0, 0, 0.5], ["Si", "2g", 0, 0.5, 0.8734]], "relaxed_in": "r²SCAN", "starting_structure": "a calculated one from the Alexandria database"}, "values": {"mean_charges_e": {"Pa": 1.82, "Fe": -0.18, "Pt": -2.2, "Si": 0.78}, "charges_of_unlike_sites_e": {"Pt1": -1.86, "Pt2": -2.37, "Si1": 1.14, "Si2": 1.15, "Si3": 0.42}, "mean_basin_volumes_Å3": {"Pa": 20.1, "Fe": 13.1, "Pt": 23.0, "Si": 11.3}}, "ground_state": {"method": "r²SCAN", "program": "our DFT code", "energy_above_hull_meV_per_atom": 0, "magnetic_order": "antiferromagnetic"}, "run_times": {"this_property": ["Our DFT code, r²SCAN single point with Bader charges (20 atoms, 288 k-points, spin-polarised): 1.9 min on 16 vCPUs (Intel Xeon)."]}}